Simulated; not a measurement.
{"formula": "P2O5", "space_group": "Fdd2", "property": "electric field gradients and quadrupole couplings", "method": {"name": "r²SCAN", "program": "dft", "known_error": "In our tests on 74 crystals, 83 quadrupole couplings of various elements lay typically 10% from the measured ones, and within 25% four times in five, though small ones can be far off."}, "notes": ["The gradients are for atoms at rest. Vzz is the tensor's principal value of largest size. A coupling is the size of eQVzz/h, for the isotope's tabulated quadrupole moment Q (Stone, IAEA, INDC(NDS)-0833, 2021). A site's number counts its element's sites in the structure's order.", "The remaining notes are on the crystal's structure and ground state.", "A real form can lie above another if it is made at high pressure or temperature. DFT can also misrank two forms, as r²SCAN puts rutile above anatase, and hcp Co above bcc.", "The gap in r²SCAN is typically 20 to 30% too narrow, by our tests."], "structure": {"cell": {"a": 8.137, "b": 16.367, "c": 5.32}, "sites": [["P", "16b", 0.0802, 0.0753, 0], ["O", "8a", 0, 0, 0.1431], ["O", "16b", 0.0709, 0.3637, 0.4746], ["O", "16b", 0.0842, 0.3062, 0.0188]], "relaxed_in": "r²SCAN", "starting_structure": "a measured one from the Crystallography Open Database"}, "values": {"sites": {"P": {"Vzz_1e21_V_per_m2": -6.43, "asymmetry": 0.25}, "O1": {"Vzz_1e21_V_per_m2": 13.4, "asymmetry": 0.57, "Vzz_axis": "at 29° to its shortest bond (to P)", "isotope": "17O", "quadrupole_coupling_size_MHz": 8.3, "highest_NQR_line_MHz": 2.36}, "O2": {"Vzz_1e21_V_per_m2": 14.5, "asymmetry": 0.28, "Vzz_axis": "at 22° to its shortest bond (to P)", "isotope": "17O", "quadrupole_coupling_size_MHz": 8.98, "highest_NQR_line_MHz": 2.65}, "O3": {"Vzz_1e21_V_per_m2": 7.0, "asymmetry": 0.13, "Vzz_axis": "towards a neighbouring P", "isotope": "17O", "quadrupole_coupling_size_MHz": 4.33, "highest_NQR_line_MHz": 1.29}}}, "ground_state": {"method": "r²SCAN", "program": "dft", "energy_above_hull_meV_per_atom": 7, "magnetic_order": "none"}, "notes_on_the_results": {"notes": ["By Löwdin's projections, O1's p orbital along the axis of Vzz holds 1.47 electrons, and the two across it 1.79 each on average; O2's p orbital along the axis of Vzz holds 1.47 electrons, and the two across it 1.80 each on average; O3's p orbital along the axis of Vzz holds 1.58 electrons, and the two across it 1.72 each on average. These counts move charge from anions to cations, so they compare only between sites with like neighbours, and to about 0.03 electron. In our tests such counts followed large changes of a gradient, but not always those of about 10%.", "The remaining notes are on the crystal's structure and ground state.", "The crystal lies 7 meV per atom above another structure of this formula, a measured one (COD 2003536) in space group Pnma, whose strongest bonds, judged by their lengths, form layers."]}, "run_times": {"this_property": ["r²SCAN single point with electric field gradients (14 atoms, 240 k-points): 14 s on 4 vCPUs (Intel Xeon).", "r²SCAN single point (14 atoms, 240 k-points): 20 s on 4 vCPUs (AMD EPYC).", "Together these used 2.3 vCPU-minutes."]}}